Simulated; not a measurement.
{"formula": "Mg3CdTe4", "space_group": "P-43m", "property": "a dopant's or impurity's charge states, levels and formation energy", "of": {"defect": "Co on Mg's site"}, "series": ["Guests on Mg's site in Mg3CdTe4 (P-43m)", "Co on Mg's site in different crystals"], "results": {"r²SCAN+rVV10": {"method": {"name": "r²SCAN+rVV10 supercell at one k-point, searched from several starting structures in PBEsol, corrected for its size, and set against HSE06's band edges", "program": "VASP 6.6.1 for the supercells and the alignment of the band edges, and our DFT code for the host's permittivities, gap in HSE06 and competing phases, with our own scripts for the search, the relaxations and the size correction", "known_error": "As it's run here, against 45 measured levels of 3d metals on a site (19 in Si or Ge), this method was 0.21 eV off on average, or 17% of the gap (101% at worst), and mostly too high, where guessing mid-gap is 24% off. Any that it didn't find in the gap (8) count as at its edge. That missed our pass mark, since it often mistook the change from one guest to another. As it's run here, 30 levels of 3d metals were 0.19 eV from measured ones on average, or 22% of their mean depth, and mostly too high. Any that it didn't find in the gap (1) count as at its edge. The tests of the method as it's run here weren't blind: the calculation, and our rules for which values count, were refined after results on those cases had been seen, though nothing was fitted to them. With earlier builds and no larger supercell, a blind test passed our mark on 28 levels of Ti to Cu, nearly all in tetrahedral semiconductors, whose depths were 0.18 eV from measured ones on average (21% of the mean depth), though both in gaps of over 3.5 eV were 0.8 eV too high. Formation energies were checked only for 8 interstitial 3d metals in Si, and were 0.43 eV (16%) from measured ones on average, and mostly too low.", "formation_energies": "They are VASP's, all lowered by 0.03 eV, which is our DFT code's difference from it on single points at a charge of 0, each with its own elements. That is because VASP's PAW files here are lighter."}, "values": {"host_band_gap_in_HSE06_eV": 2.75, "stable_charges": [1, 0, -1], "transition_levels": [{"charges": "+1/0", "above_valence_band_eV": 0.01, "below_conduction_band_eV": 2.74}, {"charges": "0/-1", "above_valence_band_eV": 2.15, "below_conduction_band_eV": 0.6}], "formation_energy_with_fermi_level_at_valence_band_top_eV": {"+2": 0.95, "+1": 0.58, "0": 0.59, "-1": 2.75}, "formation_energy_with_fermi_level_in_mid_gap_eV": 0.59, "growth_for_these_energies": {"favours_the_defect": "most", "chemical_potentials_from_elements_at_0_K_eV": {"Co": 0.0, "Mg": -1.75}, "in_equilibrium_with": ["elemental Co", "solid CoTe₂ from the Materials Project", "solid MgTe from the Materials Project"]}, "unpaired_electrons": {"+1": 4, "0": 3, "-1": 2}, "capture_of_a_carrier": {"charge_before": -1, "captures": "hole", "zero_phonon_line_eV": 2.16, "relaxation_energy_eV": 0.19, "mean_phonon_energy_meV": 23, "huang_rhys_factor": 8.4, "classical_barrier_to_nonradiative_capture_eV": 4.99, "emission_peak_if_radiative_eV": 1.96, "emission_width_at_300_K_eV": 0.24}, "further_charges_may_be_stable": true}, "bader_charges": {"method": "Bader's partition of r²SCAN+rVV10's density in our DFT code, on VASP's structures and spins, in units of e. They are usually much smaller than formal charges.", "by_the_cell's_charge": {"+1": {"guest": 0.64, "atom_that_it_replaces": 1.6, "nearest_neighbours": [{"element": "Te", "count": 4, "mean_charge": -0.99, "in_the_perfect_crystal": -1.36}]}, "0": {"guest": 0.65, "atom_that_it_replaces": 1.6, "nearest_neighbours": [{"element": "Te", "count": 4, "mean_charge": -1.11, "in_the_perfect_crystal": -1.36}]}, "−1": {"guest": 0.38, "atom_that_it_replaces": 1.6, "nearest_neighbours": [{"element": "Te", "count": 4, "mean_charge": -1.16, "in_the_perfect_crystal": -1.36}]}}}, "second_code": {"method": "Our DFT code repeated the stable states in r²SCAN+rVV10 as single points on VASP's structures and spins, with its own PAW files and its own energies of the elements. It then searched each for a lower electronic state, with the spin free and the atoms held. The structures, the band edges, any change in a larger supercell and any hydrogen-like estimate are taken from the first calculation, so those aren't checked.", "levels_above_valence_band": {"(+1/0)": {"VASP_eV": 0.01, "dft_eV": 0.03, "difference_as_percent_of_the_gap": 0.9}, "(0/−1)": {"VASP_eV": 2.15, "dft_eV": 2.17, "difference_as_percent_of_the_gap": 0.4}}, "formation_energy_from_the_elements_in_mid_gap": {"VASP_eV": 2.36, "dft_eV": 2.33, "difference_as_percent": -1.1}, "search_by_charge": {"+1": "It found no state more than 0.05 eV lower.", "0": "It found no state more than 0.05 eV lower.", "−1": "It found no state more than 0.05 eV lower."}}}, "HSE06": {"method": {"name": "HSE06 supercell at one k-point, with the atoms relaxed from where r²SCAN+rVV10 left them after a search in PBEsol, and corrected for its size", "program": "Our DFT code, after the semilocal runs in VASP 6.6.1, with our own scripts for the search, the relaxations and the size correction", "known_error": "As it's run here, against 45 measured levels of 3d metals on a site (19 in Si or Ge), this method was 0.18 eV off on average, or 16% of the gap (101% at worst), where guessing mid-gap is 24% off. Any that it didn't find in the gap (7) count as at its edge. That missed our pass mark, since it often mistook the change from one guest to another. As it's run here, 30 levels of 3d metals were 0.18 eV from measured ones on average, or 21% of their mean depth. Any that it didn't find in the gap (5) count as at its edge. The tests of the method as it's run here weren't blind: the calculation, and our rules for which values count, were refined after results on those cases had been seen, though nothing was fitted to them."}, "values": {"host_band_gap_eV": 2.75, "stable_charges": [0, -1], "transition_levels": [{"charges": "0/-1", "above_valence_band_eV": 2.28, "below_conduction_band_eV": 0.47}], "capture_of_a_carrier": {"charge_before": -1, "captures": "hole", "zero_phonon_line_eV": 2.28, "relaxation_energy_eV": 0.2, "mean_phonon_energy_meV": 24, "huang_rhys_factor": 8.6, "classical_barrier_to_nonradiative_capture_eV": 5.31, "emission_peak_if_radiative_eV": 2.08, "emission_width_at_300_K_eV": 0.25}}}, "DD-RSH-CAM": {"method": {"name": "DD-RSH-CAM supercell at one k-point, with the atoms relaxed from where r²SCAN+rVV10 left them after a search in PBEsol, and also from where the other hybrid did, and corrected for its size", "program": "Our DFT code, after the semilocal runs in VASP 6.6.1, with our own scripts for the search, the relaxations and the size correction", "known_error": "As it's run here, against 42 measured levels of 3d metals on a site (19 in Si or Ge), this method was 0.23 eV off on average, or 19% of the gap (89% at worst), where guessing mid-gap is 24% off. Any that it didn't find in the gap (7) count as at its edge. That missed our pass mark, since it often mistook the change from one guest to another. It gave no value for 3 more. As it's run here, 27 levels of 3d metals were 0.44 eV from measured ones on average, or 51% of their mean depth. We count that as a miss. Any that it didn't find in the gap (7) count as at its edge. It gave no value for 3 more, which may be the harder ones. The tests of the method as it's run here weren't blind: the calculation, and our rules for which values count, were refined after results on those cases had been seen, though nothing was fitted to them."}, "values": {"host_band_gap_eV": 3.36, "stable_charges": [0], "transition_levels": []}}}, "agreement": "The functionals r²SCAN+rVV10, HSE06 and DD-RSH-CAM disagree on whether this defect can turn positive (a donor level) or negative (an acceptor level): in r²SCAN+rVV10 it is stable at a charge of +1, 0 and −1; in HSE06 at 0 and −1; in DD-RSH-CAM at 0. A level counts here however deep it is, and needn't dope the crystal. Further charges may be stable in r²SCAN+rVV10. The one level that can be compared is (0/−1): r²SCAN+rVV10 and HSE06 put it 78% and 83% of the way up their gaps, and differ by 5% of the gap. These results aren't independent: the hybrids start from r²SCAN+rVV10's structures and spins, or from each other's, and try no other charge, and r²SCAN+rVV10 takes HSE06's band edges. At a charge of +1 their spins differ, with a net moment of 4 μB in r²SCAN+rVV10, 2 μB in HSE06 and 2 μB in DD-RSH-CAM.", "formation_energy_from_the_elements_in_mid_gap": {"about": "The guest comes from its element at 0 K, and any atom that it replaces returns to its own, so no compound limits their chemical potentials. The Fermi level is in the middle of HSE06's gap, and each method has its own lowest charge there. The elements have r²SCAN's structures and magnetic orders in each method, but for weak moments and moves worth under 0.05 eV, and any change that r²SCAN found in a larger supercell is added in each. Unless it's noted otherwise, the r²SCAN and rev-vdW-DF2 values are VASP's, shifted by our DFT code's difference from it on single points in r²SCAN. The HSE06 value comes from the same code and supercells as its levels, with no dispersion forces. The rev-vdW-DF2 value comes from single points in VASP on r²SCAN's structures and spins, at each charge within 0.5 eV of the lowest in r²SCAN. HSE06's and rev-vdW-DF2's formation energies haven't been checked against measurements. HSE06's value rests on elemental Co, and a hybrid is poorly suited to a magnetic metal.", "r²SCAN+rVV10": {"program": "VASP, shifted towards our DFT code", "charge": 0, "energy_eV": 2.33}, "HSE06": {"program": "our DFT code", "charge": 0, "energy_eV": 1.19, "by_charge_with_fermi_level_at_valence_band_top_eV": {"0": 1.19, "−1": 3.47}}, "rev-vdW-DF2": {"program": "VASP, shifted towards our DFT code", "charge": 0, "energy_eV": 2.7}, "agreement": {"on_the_sign": "they agree", "spread_eV": 1.51, "spread_as_percent_of_the_mean_size": 73}}, "explaining_quantities": {"about": "These are for the first supercell, and the charges that came out stable, except those whose energy is only an estimate. Each functional relaxes from the last one's structure, and stops once it's predicted to gain under 8 meV more (16 in r²SCAN, after its first step), so distances may be a few hundredths of an Å off its own minimum, or still the last one's. One k-point can split bonds that should be equal, by as much as 6% for a soft centre in a narrow gap, and so a splitting of that size doesn't show a real distortion. A guest's move off its site may be false too. Orbitals are Kohn–Sham ones at the supercell's one k-point, which misses the band edges, and count from that functional's own valence-band top with no correction for the cell's charge, so they aren't transition levels. The nearest atoms needn't all be bonded.", "host_band_edges_on_r²SCAN+rVV10's_structure_with_the_mean_potentials_aligned": {"r²SCAN+rVV10": {"valence_band_top_eV": 0.0, "conduction_band_bottom_eV": 2.4}, "HSE06": {"valence_band_top_eV": -0.29, "conduction_band_bottom_eV": 2.46}}, "host_static_permittivity_in_r²SCAN_principal_values": [7.9, 7.9, 7.9], "r²SCAN+rVV10": {"moments_and_shares": "within VASP's atomic spheres", "nearest_atoms_of_the_replaced_atom_Å": {"Te": [2.79, 2.78, 2.79, 2.79]}, "by_charge": {"+1": {"nearest_atoms_Å": {"Te": [2.58, 2.58, 2.58, 2.58]}, "guest_off_its_site_Å": 0.01, "largest_move_of_a_host_atom_Å": 0.22, "the_cell's_moment_μB": 4, "moment_on_the_guest_μB": 2.51, "highest_filled_orbital": {"eV": -0.27, "percent_on_the_guest": 17}, "lowest_empty_orbital": {"eV": 0.11, "percent_on_the_guest": 80}}, "0": {"nearest_atoms_Å": {"Te": [2.62, 2.62, 2.62, 2.62]}, "guest_off_its_site_Å": 0.01, "largest_move_of_a_host_atom_Å": 0.17, "the_cell's_moment_μB": 3, "moment_on_the_guest_μB": 2.41, "highest_filled_orbital": {"eV": -0.1, "percent_on_the_guest": 55}, "lowest_empty_orbital": {"eV": 1.73, "percent_on_the_guest": 89}}, "-1": {"nearest_atoms_Å": {"Te": [2.6, 2.61, 2.63, 2.63]}, "guest_off_its_site_Å": 0.14, "largest_move_of_a_host_atom_Å": 0.24, "the_cell's_moment_μB": 2, "moment_on_the_guest_μB": 1.86, "highest_filled_orbital": {"eV": 1.83, "percent_on_the_guest": 89}, "lowest_empty_orbital": {"eV": 3.21, "percent_on_the_guest": 9}}}}, "HSE06": {"moments_and_shares": "Hirshfeld's and Voronoi's, in our DFT code", "nearest_atoms_of_the_replaced_atom_Å": {"Te": [2.79, 2.78, 2.79, 2.79]}, "by_charge": {"0": {"nearest_atoms_Å": {"Te": [2.66, 2.66, 2.67, 2.67]}, "guest_off_its_site_Å": 0.01, "largest_move_of_a_host_atom_Å": 0.13, "the_cell's_moment_μB": 3, "moment_on_the_guest_μB": 2.64, "highest_filled_orbital": {"eV": -0.22, "percent_on_the_guest": 3}, "lowest_empty_orbital": {"eV": 2.83, "percent_on_the_guest": 73}}, "-1": {"nearest_atoms_Å": {"Te": [2.63, 2.64, 2.67, 2.67]}, "guest_off_its_site_Å": 0.14, "largest_move_of_a_host_atom_Å": 0.2, "the_cell's_moment_μB": 2, "moment_on_the_guest_μB": 1.92, "highest_filled_orbital": {"eV": 1.4, "percent_on_the_guest": 70}, "lowest_empty_orbital": {"eV": 3.68, "percent_on_the_guest": 1}}}}, "DD-RSH-CAM": {"moments_and_shares": "Hirshfeld's and Voronoi's, in our DFT code", "nearest_atoms_of_the_replaced_atom_Å": {"Te": [2.78, 2.78, 2.78, 2.78]}, "by_charge": {"0": {"nearest_atoms_Å": {"Te": [2.73, 2.73, 2.73, 2.73]}, "guest_off_its_site_Å": 0.01, "largest_move_of_a_host_atom_Å": 0.06, "the_cell's_moment_μB": 3, "moment_on_the_guest_μB": 2.88, "highest_filled_orbital": {"eV": -0.26, "percent_on_the_guest": 2}, "lowest_empty_orbital": {"eV": 4.2, "percent_on_the_guest": 6}}}}}, "structure": {"host": {"relaxed_in": "r²SCAN+rVV10", "relaxed_by": "our DFT code", "cell": {"a": 6.458}, "sites": [["Mg", "3c", 0, 0.5, 0.5], ["Cd", "1a", 0, 0, 0], ["Te", "4e", 0.2529, 0.2529, 0.2529]], "starting_structure": "an ordered model of a disordered alloy, made by putting other elements into a structure from the Materials Project or the Crystallography Open Database and relaxing it with the learned potential PET-OMat"}, "defect_in_r²SCAN+rVV10": {"supercell_vectors_Å": [[6.458, -6.458, 6.458], [6.458, -6.458, -6.458], [6.458, 12.917, 0.0]], "the_16_nearest_atoms_from_the_guest_by_charge_Å": {"+1": [["Te", 1.49, -1.49, -1.48], ["Te", -1.49, 1.5, -1.48], ["Te", -1.49, -1.48, 1.49], ["Te", 1.49, 1.49, 1.49], ["Mg", -3.21, -0.02, -3.19], ["Mg", 3.22, 0.02, -3.19], ["Mg", 3.23, -0.03, 3.19], ["Mg", -3.22, 0.04, 3.19], ["Mg", -3.22, -3.2, -0.03], ["Cd", 0.05, 3.21, -3.21], ["Cd", -0.04, -3.21, -3.21], ["Cd", -0.02, 3.22, 3.2], ["Mg", 3.23, 3.2, -0.03], ["Cd", 0.02, -3.23, 3.2], ["Mg", -3.22, 3.22, 0.02], ["Mg", 3.22, -3.22, 0.02]], "0": [["Te", 1.55, 1.49, 1.5], ["Te", -1.54, -1.5, 1.5], ["Te", 1.55, -1.5, -1.49], ["Te", -1.54, 1.5, -1.5], ["Cd", 0.0, 3.19, 3.18], ["Cd", 0.01, -3.19, 3.17], ["Cd", 0.01, 3.18, -3.19], ["Cd", 0.0, -3.19, -3.19], ["Mg", -3.2, -3.19, -0.01], ["Mg", -3.19, 0.0, -3.19], ["Mg", -3.2, 0.02, 3.19], ["Mg", 3.2, 0.0, -3.19], ["Mg", 3.2, -0.02, 3.19], ["Mg", 3.21, 3.19, -0.01], ["Mg", -3.2, 3.21, 0.01], ["Mg", 3.2, -3.21, 0.01]], "-1": [["Te", 1.59, -1.52, -1.37], ["Te", -1.61, 1.56, -1.33], ["Te", -1.54, -1.41, 1.59], ["Te", 1.48, 1.49, 1.59], ["Cd", 0.03, -3.15, -3.04], ["Cd", -0.08, 3.2, -3.02], ["Mg", 3.18, 0.01, -3.05], ["Mg", -3.21, 0.07, -3.04], ["Mg", -3.19, -3.13, 0.17], ["Mg", 3.13, 3.2, 0.17], ["Cd", -0.07, -3.11, 3.27], ["Mg", 3.2, -3.2, 0.14], ["Mg", 3.13, 0.06, 3.3], ["Cd", 0.03, 3.18, 3.27], ["Mg", -3.19, 0.02, 3.3], ["Mg", -3.24, 3.26, 0.13]]}}}, "notes": {"on all the methods": ["Charges from +3 to −3 were calculated, in a supercell of 48 atoms whose images lie 11.2 Å apart. There, at one mean-value k-point, away from Γ, VASP relaxed 52 defect structures with PBEsol, and then, with r²SCAN+rVV10, the best at each charge that the defect held. A relaxation stops, often at its first step in the second functional, once it is predicted to gain under 4 meV more in the first or 8 meV in the second (16 after its first step), and that gain is counted. One that runs out of steps may have up to 50 meV left. The size correction (after Kumagai and Oba) uses a static permittivity of 7.9. Of the structures in PBEsol, 16 began from random distortions, at charges of +2, +1, 0 and −1. Where PBEsol left other forms near the best there, the lowest few were relaxed in r²SCAN+rVV10 too. That stage found no clearly lower state that is counted.", "With r²SCAN+rVV10, VASP also ran the states that are stable or nearly so in a larger supercell, of 96 atoms whose images lie 15.8 Å apart, but at a charge of +1, a carrier that was held in the first cell didn't stay localised there by our test, which can be too strict. So they all keep the first cell's energies, of which that state's is less sure than usual.", "Only the nearest neighbours are listed, so longer bonds may be left out.", "Every value leaves out spin–orbit coupling, which in r²SCAN+rVV10 narrows the host's gap by 0.26 eV (11%).", "The host was relaxed with its symmetry kept. On a coarser k-mesh that both codes took, VASP's gap with the supercell's PAW files differs from our DFT code's in HSE06 by −0.081 eV (−3.0%), and in DD-RSH-CAM by −0.085 eV (−2.5%). The conduction-band bottom is set by our DFT code's gap, so depths below it from VASP's cells would change by as much against VASP's own.", "DD-RSH-CAM's share of exact exchange comes from the electronic permittivity in r²SCAN, and wasn't made self-consistent. Fitted to the screening in the random-phase approximation on r²SCAN's bands, its inverse range is 1.11 Å⁻¹.", "The search can still miss a lower structure. In 91 settled defects of a random sample, twelve further random starting structures at each charge that they held lowered the least energy at some Fermi level by over 0.1 eV in 11, in r²SCAN's first supercell. The median of those falls was 0.4 eV (17% of the gap), and the largest 1.9 eV. Counting unstable charges too, 27 of 424 states fell by over 0.1 eV. This record's values include no such further random structures.", "To scale any error here, 0.1 eV is 3.6% of this crystal's gap in HSE06. The tests and other runs of ours that the methods' notes cite mostly used earlier builds of the programs."], "on r²SCAN+rVV10": ["At a charge of +2, HSE06's search found another spin lower, by up to 0.40 eV. That may not have been run or counted in r²SCAN, so its energy there may be too high, and a level wrong or missing.", "Aligned by the mean electrostatic potential, HSE06's valence-band top lies 0.29 eV below r²SCAN+rVV10's, and its conduction-band bottom 0.06 eV above r²SCAN+rVV10's, whose gap is 2.40 eV with the supercell's settings. Unless it is said below, a deep level stays put while those edges move, so its depth changes by that edge's shift.", "At a charge of +1, with four unpaired electrons and 77% of the atoms' spin on one Co, it has 4 Te at 2.58 Å, where Mg had 4 Te at 2.79 Å. At a charge of 0, with three unpaired electrons and 91% of the atoms' spin on one Co, it has 4 Te at 2.62 Å, where Mg had 4 Te at 2.79 Å. At a charge of −1, with two unpaired electrons and 98% of the atoms' spin on one Co, it has 4 Te at 2.60 to 2.63 Å, where Mg had 4 Te at 2.79 Å.", "These energies put the crystal 1 meV per atom above its competing phases of other formulas, which is within the functional's error, so it is taken as level with them, which narrows the chemical potentials' range or fixes them.", "At a charge of −1 the defect can capture a hole from the valence-band top, which frees 2.16 eV. The atoms then move, by 2.8 amu^½ Å in mass-weighted distance, and give 0.19 eV to phonons, so the emission peaks at 1.96 eV. Of that relaxation, 0.09 eV is the correction for the cell's size, mostly for the ions' polarisation beyond it. The motion and its forces are only those within the cell. By the forces that set off that motion, the phonons' mean energy is 23 meV, and so the Huang–Rhys factor is 8.4. That makes the band 0.16 eV wide at half its height in the cold, and 0.24 eV at 300 K. The two states' parabolas cross 5.0 eV up, which is the classical barrier to capture without light. Any error in HSE06's gap passes into these energies. Stiff modes rule the phonons' mean energy, so the Huang–Rhys factor is a lower bound. This isn't the light of a transition within Co's own d or f shells, which wasn't calculated. In our tests of an earlier version of this method in GaN, emission peaks were 0.15 to 0.9 eV too low, or 4 to 26% of its gap.", "Where Co has a partly filled d or f shell, its levels are less sure, since r²SCAN misplaces such a shell.", "With the Fermi level at the valence-band top, the formation energy is 1.81 eV at a charge of +3, 6.63 eV at −2 and 11.15 eV at −3. By these runs those charges are never stable, and in a larger cell the defect may not keep them.", "With the Fermi level less than 0.01 eV below the conduction-band bottom its energy is below zero, so it would form until it had pushed the Fermi level back.", "At a charge of +2, where it isn't stable, the last carriers may be the band's own, which only so small a cell holds near the defect. The level (+1/0) lies inside r²SCAN's own valence band, and would leave the gap if it moved with that edge to HSE06's. The level (+1/0) lies so near the valence-band top that the charge +1 may not be stable. HSE06 often makes so wide a gap too narrow, by a few tenths of an eV or, in the widest, by over 2 eV, so levels may lie further from one edge or both than is given, and one just inside the true gap may be missed. The edges' error also passes into the formation energies of charged states, and of those with a shallow or localised carrier.", "The chemical potentials rest on energies at 0 K in r²SCAN+rVV10, by our DFT code, of the elements, the host and any competing phases, each relaxed within its symmetry and searched for lower magnetic states in small cells. Those phases were picked from lists of known and predicted crystals by earlier calculations and learned potentials' estimates, so one may have been missed. Unmeasured cells that seem to be only the host with a little of the guest weren't counted."], "on HSE06": ["Our DFT code then relaxed the perfect cell and nine of the defect's structures in HSE06, on the same lattice but without dispersion forces. The perfect cell's atoms hardly moved. The valence-band top and the gap of 2.75 eV are HSE06's by our DFT code for the crystal's own cell, whose atoms were relaxed likewise, but on a k-mesh and with its symmetry kept. That hardly changed the gap.", "At each structure's end our DFT code searched for a lower electronic state, with the net spin free. The atoms were held in that search, so it can miss a state that is lower only once they have moved. At a charge of +3 it found a state 0.47 eV lower, with a net moment of 0.0 μB, which isn't counted, since a carrier is in a band or a wide orbital there, which gains too much by exchange with itself in so small a cell. At a charge of +2 the state that counts is that search's, with one unpaired electron, and lies 0.40 eV below the state with five unpaired electrons from which the search began, which is part of its gain on relaxing. At a charge of +1 the state that counts is that search's, with two unpaired electrons, and lies 0.19 eV below the state with four unpaired electrons from which the search began, which is part of its gain on relaxing. At a charge of −3 it found a state 0.62 eV lower, with a net moment of 2.0 μB, which isn't counted, since a carrier is in a band or a wide orbital there, which gains too much by exchange with itself in so small a cell.", "As the Fermi level rises through the gap, the defect's charge goes from 0 to −1. (0/−1) lies 2.28 eV above the valence-band top and 0.47 eV below the conduction-band bottom. No positive state was found to be stable in the gap (though the crossing (+1/0) lies only 0.29 eV inside the valence band).", "Counting from the valence-band top, the study from r²SCAN+rVV10's energies, in the same gap, has (+1/0) at 0.01 eV; (0/−1) at 2.16 eV.", "At a charge of 0, with three unpaired electrons and 88% of the atoms' spin on one Co, it has 4 Te at 2.66 Å, where Mg had 4 Te at 2.79 Å. At a charge of −1, with two unpaired electrons and 95% of the atoms' spin on one Co, it has 4 Te at 2.63 to 2.67 Å, where Mg had 4 Te at 2.79 Å.", "In HSE06 some of the charge is in a band at a charge of −2, so that state is left out.", "The defect's own relaxation in HSE06 gained 0.03 eV at +3, 0.45 eV at +2, 0.23 eV at +1, 0.02 eV at 0, 0.02 eV at −1 and 0.00 eV at −3.", "At a charge of −1 the defect can capture a hole from the valence-band top, which frees 2.28 eV. The atoms then move, by 2.8 amu^½ Å in mass-weighted distance, and give 0.20 eV to phonons, so the emission peaks at 2.08 eV. Of that relaxation, 0.10 eV is the correction for the cell's size, mostly for the ions' polarisation beyond it. The motion and its forces are only those within the cell. By the forces that set off that motion, the phonons' mean energy is 24 meV, and so the Huang–Rhys factor is 8.6. That makes the band 0.16 eV wide at half its height in the cold, and 0.25 eV at 300 K. The two states' parabolas cross 5.3 eV up, which is the classical barrier to capture without light. Any error in HSE06's gap passes into these energies. Stiff modes rule the phonons' mean energy, so the Huang–Rhys factor is a lower bound. This isn't the light of a transition within Co's own d or f shells, which wasn't calculated. This hybrid's light, as it's calculated here, wasn't checked against measurement.", "Where Co has a partly filled d or f shell, its levels are less sure, since its starting structures and spins come from semilocal functionals, and a hybrid too can misplace such a shell.", "HSE06 often makes so wide a gap too narrow, by a few tenths of an eV or, in the widest, by over 2 eV, so levels may lie further from one edge or both than is given, and one just inside the true gap may be missed."], "on DD-RSH-CAM": ["Our DFT code then relaxed the perfect cell and twelve of the defect's structures in DD-RSH-CAM, on the same lattice but without dispersion forces. The perfect cell's atoms moved by up to 0.01 Å, which gained 0.00 eV, and the defect's structures were given the same moves beforehand. The valence-band top and the gap of 3.36 eV are DD-RSH-CAM's by our DFT code for the crystal's own cell, whose atoms were relaxed likewise, but on a k-mesh and with its symmetry kept. That narrowed the gap by 0.01 eV. DD-RSH-CAM's share of exact exchange falls from 100% at short range to 18% at long range, which is the inverse of the crystal's electronic permittivity, and is half way between at 0.4 Å.", "At each structure's end our DFT code searched for a lower electronic state, with the net spin free. The atoms were held in that search, so it can miss a state that is lower only once they have moved. For the states that count it found none more than 0.03 eV lower.", "At a charge of +1 the defect was also relaxed from the structure and spin that it has in HSE06, which gave the state that counts, whose gain on relaxing is from there.", "The defect is neutral at every Fermi level, with no level found in the gap. No positive state was found to be stable in the gap (though the crossing (+1/0) lies only 0.14 eV inside the valence band). No negative state was found to be stable in the gap (though the crossing (0/−1) lies only 0.39 eV inside the conduction band).", "Counting from the valence-band top, the study from r²SCAN+rVV10's energies, in HSE06's gap of 2.8 eV, has (+1/0) at 0.01 eV; (0/−1) at 2.16 eV. That puts (+1/0) 2.74 eV and (0/−1) 0.60 eV below HSE06's conduction-band bottom.", "At a charge of 0, with three unpaired electrons and 96% of the atoms' spin on one Co, it has 4 Te at 2.73 Å, where Mg had 4 Te at 2.78 Å.", "In DD-RSH-CAM some of the charge is in a band at a charge of +3, −2 and −3, so those are left out.", "The defect's own relaxation in DD-RSH-CAM gained 0.35 eV at +2, 0.09 eV at +1, 0.14 eV at 0 and 0.10 eV at −1.", "Where Co has a partly filled d or f shell, its levels are less sure, since its starting structures and spins come from semilocal functionals, and a hybrid too can misplace such a shell."]}, "run_times": ["HSE06 single point, with a search for lower states, in our DFT code, 2 runs (48 atoms): 387 to 1,158 s each on 8 vCPUs (Intel Xeon).", "HSE06 relaxation, with a search for lower states, in our DFT code, 10 runs (48 atoms): 166 to 4,577 s each on 8 vCPUs (AMD EPYC, Intel Xeon).", "HSE06 band edges of the host in our DFT code, 2 runs (8 atoms): 9 to 14 s each on 16 vCPUs (AMD EPYC).", "HSE06 relaxation of the host's own cell in our DFT code (8 atoms): 12 s on 8 vCPUs (Intel Xeon).", "DD-RSH-CAM single point, with a search for lower states, in our DFT code (48 atoms): 474 s on 8 vCPUs (AMD EPYC).", "DD-RSH-CAM relaxation, with a search for lower states, in our DFT code, 13 runs (48 atoms): 357 to 27,919 s each on 8 vCPUs (AMD EPYC, Intel Xeon).", "DD-RSH-CAM band edges of the host in our DFT code, 2 runs (8 atoms): 14 to 17 s each on 16 vCPUs (AMD EPYC).", "DD-RSH-CAM relaxation of the host's own cell in our DFT code (8 atoms): 51 s on 8 vCPUs (Intel Xeon).", "HSE06 single point of a reference in our DFT code, 2 runs (2 atoms): 15 to 239 s each on 8 vCPUs (AMD EPYC).", "r²SCAN+rVV10 single point, with a search for lower states, in our DFT code, 4 runs (48 atoms): 195 to 621 s each on 8 vCPUs (Intel Xeon).", "r²SCAN+rVV10 single point of a reference in our DFT code, 2 runs (2 atoms): 4 to 22 s each on 8 vCPUs (AMD EPYC)."]}